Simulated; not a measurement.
{"formula": "Na5CoO2(CO3)", "space_group": "P2", "property": "magnetic ground state among collinear orders", "method": {"name": "r²SCAN+U (U = 2.3 eV on Co)", "program": "dft", "known_error": "On oxides and halides with a U in our tests, it told rightly whether a magnet has a net moment or is an antiferromagnet in 158 of 184, missed measured ordered moments by 0.3 μB on average, and gave an order to 10 of 11 that really have none. Its competing phases and elements may have used any of our builds. Put on one zero, their energies agreed within 0.13 meV per atom in nine of ten, but about one magnetic run in fifty ended in another state."}, "notes": ["The moments are spins alone, and a site's is that within a sphere whose radius is about 0.4 of its atom's shortest bond.", "A label such as O2 counts that element's sites, in the structure's order.", "In our tests on oxides, the gap in r²SCAN with a U missed measured ones by 0.5 eV on average, and was about as often too wide as too narrow.", "With a U, an order of the d orbitals can distort a crystal far more than it really does."], "caution": "Some of these results are doubtful; see the notes after them.", "values": {"magnetic_order": "antiferromagnetic", "kind_of_order_is_decided_in_this_method": true, "net_moment_μB_per_formula_unit": 0.0, "site_moments_μB": {"Co": [1.77, -1.77], "O2": [0.08, -0.08]}, "list_of_orders": [{"order": "the ground state's order (spins opposed in all of the Co–Co pairs at 4.50 Å, all at 4.77 Å and all at 8.40 Å)", "energy_meV_per_magnetic_atom": -9.6}, {"order": "spins opposed in all of the Co–Co pairs at 4.50 Å, all at 4.77 Å and none at 8.40 Å", "energy_meV_per_magnetic_atom": -9.6}, {"order": "spins opposed in none of the Co–Co pairs at 4.50 Å, all at 4.77 Å and all at 8.40 Å", "energy_meV_per_magnetic_atom": -5.1}, {"order": "spins opposed in none of the Co–Co pairs at 4.50 Å, all at 4.77 Å and none at 8.40 Å", "energy_meV_per_magnetic_atom": -4.9}, {"order": "parallel spins", "energy_meV_per_magnetic_atom": 0}]}, "structure": {"cell": {"a": 4.495, "b": 4.768, "c": 8.398, "beta": 94.12}, "sites": [["Na", "1a", 0, 0, 0], ["Na", "2e", 0.0072, 0.5384, 0.7275], ["Na", "2e", 0.4782, 0.0298, 0.2501], ["Co", "1b", 0, 0.0419, 0.5], ["C", "1c", 0.5, 0.4876, 0], ["O", "1c", 0.5, 0.2184, 0], ["O", "2e", 0.0199, 0.0425, 0.7123], ["O", "2e", 0.3653, 0.6216, 0.1074]], "relaxed_in": "r²SCAN+U (U = 2.3 eV on Co)", "starting_structure": "a calculated one from the Materials Project"}, "ground_state": {"method": "r²SCAN+U", "program": "dft", "energy_above_hull_meV_per_atom": 37}, "notes_on_the_results": {"notes": ["By their coarse meshes of k-points, the list's energies can be several meV off.", "The crystal's relaxation began in space group Pmm2 with 12 atoms in the primitive cell, and didn't keep that symmetry.", "The lowest calculated mixture of competing phases rests on the fitted energy of Co, with which that metal's compounds are usually off by 0.1 eV for each of its atoms, and seldom by over 0.3. Alloys and other metal-rich compounds of Co are left out in r²SCAN+U, and one of them might lower the mixture.", "Spins are opposed in all of the Co–Co pairs at 4.50 Å and in all at 4.77 Å. The spins form alternating (1 1 −1) layers, 3.1 Å apart.", "This is the lowest state found from nine collinear starts. The list's distances and energies, per Co, are from rougher runs with fewer k-points, on the structure relaxed from parallel spins. With the full k-points, and relaxed only where that promised a gain, this state lies 9.6 meV per Co below parallel spins. Relaxing this order promised next to no gain, so its structure is the one to which the parallel start relaxed. The list leaves out further states, from −4.9 up.", "The electrons with a U may settle in several states, and this is the lowest that a search found in this cell. The orbitals with a U have less symmetry than the starting structure, and the atoms were free to follow. A run that starts from free atoms' orbitals, with high parallel spins, ends instead in another insulating state. That lies 8 meV per atom above the lowest state that a search of the orbitals finds, with both on a starting guess that a learned potential had relaxed and DFT hadn't."]}}